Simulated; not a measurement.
{"formula": "Be2Ge2AsP3", "space_group": "C2", "property": "surface energy and band edges", "of": {"face": "(1 1 -1)", "terminations": ["As, with BeGe at 0.12 Å beneath it as cut", "GeP, with BeP at 0.14 Å beneath it as cut"]}, "method": {"name": "r²SCAN on a slab, with HSE06 for the band edges that are marked so", "program": "dft", "known_error": "In our tests on ten faces, ionisation energies were on average 0.4 eV off in HSE06 and 0.8 in r²SCAN, and up to 1.1 and 1.7 too low (MgO), and seven faces' affinities 0.3 and 0.4 eV off on average, and up to 0.9 and 1.2; the surface energy is untested."}, "notes": ["The band edges are the crystal's own, and leave out the face's states in the gap, which either side may hold.", "The cut breaks 5.1 Ge–P (2.33 to 2.34 Å), 2.6 Be–As (2.25 Å) and 2.6 Be–P (2.18 Å) bonds per nm², for the two new faces together.", "The slab's two sides differ, so its energy and stress are their means, and any pair of numbers is in the order of the terminations.", "The slab is bare and stoichiometric. A learned potential (PET-OMat) chose its cut and starting positions, from which r²SCAN relaxed it, with its middle held. A reconstruction may have been missed."], "values": {"mean_surface_energy_J_per_m2": 1.06, "ionisation_energy_eV": [5.33, 5.48], "electron_affinity_eV": [4.3, 4.45], "ionisation_energy_hse06_eV": [5.55, 5.71], "electron_affinity_hse06_eV": [4.08, 4.23], "empty_surface_states_below_conduction_bottom_eV": 0.47, "mean_tensile_surface_stress_averaged_over_directions_N_per_m": 0.6, "outer_atoms_move_out_from_slab_middle_A": [{"As": 0.13}, {"Ge": -0.39, "P": 0.05}]}, "structure": {"cell": {"a": 11.739, "b": 5.235, "c": 5.241, "beta": 116.47}, "sites": [["Be", "4c", 0.1283, 0, 0.87], ["Ge", "4c", 0.1265, 0.513, 0.3815], ["As", "2a", 0, 0.2265, 0], ["P", "2b", 0, 0.7838, 0.5], ["P", "4c", 0.2499, 0.2571, 0.7739]], "relaxed_in": "r²SCAN", "starting_structure": "a calculated one from the Open Quantum Materials Database", "slab": {"atoms": 40, "thickness_A": 18.5, "surface_cell": {"a": 6.43, "b": 6.43, "gamma": 109.6}}}, "ground_state": {"method": "r²SCAN", "program": "dft", "energy_above_hull_meV_per_atom": 4, "magnetic_order": "none"}, "notes_on_the_results": {"notes": ["Another cut of this face gives 1.07 J/m², as the mean of its two sides.", "The remaining notes are on the crystal's structure and ground state.", "At its size, the gap in r²SCAN is typically 20 to 40% too narrow, by our tests, and can be under half the real one."]}, "run_times": {"this_property": ["The learned potential PET-OMat, first guess at the structure, which DFT may not use (8 atoms): 12 s on 4 vCPUs (Intel Xeon).", "The learned potential PET-OMat, screening and relaxations of candidate slabs, 3 runs (at most 128 atoms): from 69 s (1 face) to 5.0 min (15 faces) on 16 vCPUs (AMD EPYC), summing to 7.4 min.", "r²SCAN single point, 36 runs: from 9 s (16 atoms, 126 k-points) to 3.3 min (80 atoms, 54 k-points, cell with vacuum) on 16 vCPUs (AMD EPYC), summing to 26 min.", "r²SCAN single point, 10 runs: from 9 s (8 atoms, 96 k-points) to 77 s (24 atoms, 25 k-points, cell with vacuum) on 4 vCPUs, summing to 4.1 min.", "r²SCAN relaxation in a fixed cell, 14 runs (cell with vacuum): from 15 s (24 atoms, 9 k-points, 5 steps) to 88 s (80 atoms, 10 k-points, 6 steps) on 16 vCPUs, summing to 10 min.", "r²SCAN relaxation in a fixed cell (48 atoms, 8 k-points, cell with vacuum, 7 steps): 5 s on one H100 GPU.", "r²SCAN single point with band energies, 6 runs (cell with vacuum): from 48 s (40 atoms, 25 k-points, bands at 20 k-points) to 2.1 min (80 atoms, 18 k-points, bands at 18 k-points) on 16 vCPUs (AMD EPYC), summing to 9.2 min.", "r²SCAN single point with band energies, 2 runs (8 atoms, bands at 1 k-point): 7 s (48 k-points) and 9 s (5×5×5 k-mesh) on 4 vCPUs (AMD EPYC).", "HSE06 single point with band energies (8 atoms, 5×5×5 k-mesh, bands at 3 k-points): 25 s on 16 vCPUs (Intel Xeon).", "HSE06 single point, 7 runs (cell with vacuum): from 3.3 min (24 atoms, 9 k-points) to 49 min (48 atoms, 8 k-points) on 16 vCPUs (AMD EPYC), summing to 2.4 h.", "Together these used 53 vCPU-hours and 5 s of an H100.", "These runs were for 8 cuts of its faces together."]}}